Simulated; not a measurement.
{"material": "amorphous Ti₀.₇Sn₀.₃O₂ on 4H-SiC", "family": "amorphous insulators on GaN and silicon carbide", "design": {"channel": "4H-SiC", "host": "Ti", "guest": "Sn", "share": 0.3, "nitrogen": 0}, "what": "one periodic stack of amorphous Ti₀.₇Sn₀.₃O₂ and 4H-SiC(0001), with two interfaces", "formula": "Sn10Ti23C120H24O78Si120", "method": "Quenched from the melt with the learned potential PET-MAD, and partly relaxed in r²SCAN with the channel's inner planes held. The barriers use this stack's line-up, HSE06 edges for the channel, and dielectric-dependent PBE0 edges for the vibrating glass. The channel is two mirrored halves, whose backs are capped with hydrogen and face each other across a gap.", "check_against_measurements": {"summary": "Barriers for holes were compared with 18 photoemission values from three groups, mostly of simple oxides on GaN. A change of insulator within one group's values was 0.63 eV off, against 1.03 eV for predicting no change, but among the metal oxides alone it was hardly better than predicting no change. Barriers for electrons failed the same check (1.6 eV off, no better than no change), and oxynitrides, the interface's own dipole and the other properties are unchecked.", "properties": {"barrier for holes": {"bar": "missed, with an error in a change of 0.63 eV, where 0.5 was allowed and predicting no change gives 1.03", "least_change_taken_as_resolved": "0.65 eV"}}, "failed": {"barrier for electrons": "an error in a change of 1.63 eV, against a bar of 0.50 and 1.60 for predicting no change"}}, "known_limit": "Against 12 measured cases on GaN and SiC, ten of this method's conduction edges were within about 0.8 eV, as often high as low. MgO's was about 3 eV too low, and that of an oxide of Al and Ti 1.5 eV too high. So a change in the barrier for electrons between insulators was no better than predicting none.", "caveats": ["By our own rule, a cell is partly crystallised if its cations' strongest Bragg peak is over half a perfect crystal's. Glassy ones have 0.15 to 0.4 of it, and some lie between.", "The hybrid's gaps of these glasses can miss those of real films by about 2 eV either way. Silica's is 9.9 eV against a measured 8.9 (Afanas'ev and Stesmans, 2000), and MgO's barriers on GaN are 2.3 eV for holes and 0.1 for electrons, against a measured 1.2 and 2.8 (Supardan and colleagues, 2019)."], "quench_ps": 14.1, "partly_crystallised": false, "strongest_bragg_peak_of_the_cations": 0.247, "barriers_ev": {"electrons": -0.382, "holes": 2.021}, "r2scan_gap_at_one_k_point_ev": 1.879, "largest_force_left_ev_angstrom": 0.155, "structure_from_learned_potential": {"lattice_angstrom": [[9.228, 5.328, 0.0], [-9.228, 5.328, 0.0], [0.0, 0.0, 45.308]], "sites_fractional": [["Si", 0.9971, 0.5015, 0.6046], ["Si", 0.1663, 0.8369, 0.6048], ["Si", 0.0005, 0.0024, 0.6049], ["Si", 0.1629, 0.3382, 0.6061], ["Si", 0.3334, 0.6693, 0.6049], ["Si", 0.3349, 0.1785, 0.6072], ["Si", 0.5001, 0.5032, 0.6047], ["Si", 0.6683, 0.8373, 0.6054], ["Si", 0.5008, 0.0045, 0.6043], ["Si", 0.6665, 0.3346, 0.6034], ["Si", 0.8314, 0.6678, 0.605], ["Si", 0.8362, 0.1687, 0.6055], ["C", 0.1658, 0.6685, 0.5911], ["C", 0.3332, 0.0072, 0.5918], ["C", 0.1664, 0.1718, 0.592], ["C", 0.3322, 0.5017, 0.5917], ["C", 0.5011, 0.8361, 0.5911], ["C", 0.5009, 0.3375, 0.5907], ["C", 0.6665, 0.6701, 0.5912], ["C", 0.8335, 0.0019, 0.5911], ["C", 0.6687, 0.1683, 0.5912], ["C", 0.8326, 0.5031, 0.5904], ["C", 0.9989, 0.8342, 0.5915], ["C", 0.9984, 0.3359, 0.5907], ["Si", 0.1665, 0.6668, 0.5495], ["Si", 0.3331, 0.0018, 0.5499], ["Si", 0.1668, 0.1678, 0.55], ["Si", 0.3328, 0.5, 0.5497], ["Si", 0.5003, 0.8337, 0.5495], ["Si", 0.4997, 0.3337, 0.5493], ["Si", 0.6666, 0.6673, 0.5494], ["Si", 0.8331, 0.0003, 0.5495], ["Si", 0.6672, 0.1667, 0.5494], ["Si", 0.8333, 0.5008, 0.5491], ["Si", 0.9997, 0.8332, 0.5495], ["Si", 0.9997, 0.3335, 0.5494], ["C", 0.1667, 0.5, 0.5355], ["C", 0.3333, 0.8333, 0.5355], ["C", 0.1667, 1.0, 0.5355], ["C", 0.3333, 0.3333, 0.5355], ["C", 0.5, 0.6667, 0.5355], ["C", 0.5, 0.1667, 0.5355], ["C", 0.6667, 0.5, 0.5355], ["C", 0.8333, 0.8333, 0.5355], ["C", 0.6667, 1.0, 0.5355], ["C", 0.8333, 0.3333, 0.5355], ["C", 0.0, 0.6667, 0.5355], ["C", 0.0, 0.1667, 0.5355], ["Si", 0.1667, 0.5, 0.4937], ["Si", 0.3333, 0.8333, 0.4937], ["Si", 0.1667, 1.0, 0.4937], ["Si", 0.3333, 0.3333, 0.4937], ["Si", 0.5, 0.6667, 0.4937], ["Si", 0.5, 0.1667, 0.4937], ["Si", 0.6667, 0.5, 0.4937], ["Si", 0.8333, 0.8333, 0.4937], ["Si", 0.6667, 1.0, 0.4937], ["Si", 0.8333, 0.3333, 0.4937], ["Si", 0.0, 0.6667, 0.4937], ["Si", 0.0, 0.1667, 0.4937], ["C", 0.1667, 0.6667, 0.4798], ["C", 0.3333, 0.0, 0.4798], ["C", 0.1667, 0.1667, 0.4798], ["C", 0.3333, 0.5, 0.4798], ["C", 0.5, 0.8333, 0.4798], ["C", 0.5, 0.3333, 0.4798], ["C", 0.6667, 0.6667, 0.4798], ["C", 0.8333, 0.0, 0.4798], ["C", 0.6667, 0.1667, 0.4798], ["C", 0.8333, 0.5, 0.4798], ["C", 0.0, 0.8333, 0.4798], ["C", 0.0, 0.3333, 0.4798], ["Si", 0.1667, 0.6667, 0.4381], ["Si", 0.3333, 0.0, 0.4381], ["Si", 0.1667, 0.1667, 0.4381], ["Si", 0.3333, 0.5, 0.4381], ["Si", 0.5, 0.8333, 0.4381], ["Si", 0.5, 0.3333, 0.4381], ["Si", 0.6667, 0.6667, 0.4381], ["Si", 0.8333, 0.0, 0.4381], ["Si", 0.6667, 0.1667, 0.4381], ["Si", 0.8333, 0.5, 0.4381], ["Si", 0.0, 0.8333, 0.4381], ["Si", 0.0, 0.3333, 0.4381], ["C", 1.0, 0.5, 0.4244], ["C", 0.1667, 0.8333, 0.4244], ["C", 0.0, 0.0, 0.4244], ["C", 0.1667, 0.3333, 0.4244], ["C", 0.3333, 0.6667, 0.4244], ["C", 0.3333, 0.1667, 0.4244], ["C", 0.5, 0.5, 0.4244], ["C", 0.6667, 0.8333, 0.4244], ["C", 0.5, 1.0, 0.4244], ["C", 0.6667, 0.3333, 0.4244], ["C", 0.8333, 0.6667, 0.4244], ["C", 0.8333, 0.1667, 0.4244], ["Si", 1.0, 0.5, 0.3826], ["Si", 0.1667, 0.8333, 0.3826], ["Si", 0.0, 0.0, 0.3826], ["Si", 0.1667, 0.3333, 0.3826], ["Si", 0.3333, 0.6667, 0.3826], ["Si", 0.3333, 0.1667, 0.3826], ["Si", 0.5, 0.5, 0.3826], ["Si", 0.6667, 0.8333, 0.3826], ["Si", 0.5, 1.0, 0.3826], ["Si", 0.6667, 0.3333, 0.3826], ["Si", 0.8333, 0.6667, 0.3826], ["Si", 0.8333, 0.1667, 0.3826], ["C", 0.1667, 0.6667, 0.3686], ["C", 0.3333, 0.0, 0.3686], ["C", 0.1667, 0.1667, 0.3686], ["C", 0.3333, 0.5, 0.3686], ["C", 0.5, 0.8333, 0.3686], ["C", 0.5, 0.3333, 0.3686], ["C", 0.6667, 0.6667, 0.3686], ["C", 0.8333, 0.0, 0.3686], ["C", 0.6667, 0.1667, 0.3686], ["C", 0.8333, 0.5, 0.3686], ["C", 0.0, 0.8333, 0.3686], ["C", 0.0, 0.3333, 0.3686], ["H", 0.1667, 0.6667, 0.345], ["H", 0.3333, 0.0, 0.345], ["H", 0.1667, 0.1667, 0.345], ["H", 0.3333, 0.5, 0.345], ["H", 0.5, 0.8333, 0.345], ["H", 0.5, 0.3333, 0.345], ["H", 0.6667, 0.6667, 0.345], ["H", 0.8333, 0.0, 0.345], ["H", 0.6667, 0.1667, 0.345], ["H", 0.8333, 0.5, 0.345], ["H", 0.0, 0.8333, 0.345], ["H", 0.0, 0.3333, 0.345], ["Si", 0.9991, 0.5035, 0.0001], ["Si", 0.1641, 0.8353, 0.9998], ["Si", 0.0006, 0.0025, 1.0], ["Si", 0.1651, 0.3366, 0.0], ["Si", 0.3331, 0.6686, 0.9997], ["Si", 0.334, 0.168, 0.9996], ["Si", 0.4975, 0.5016, 0.0008], ["Si", 0.6625, 0.8339, 0.9988], ["Si", 0.5017, 0.006, 0.9998], ["Si", 0.6648, 0.3351, 1.0], ["Si", 0.8327, 0.6695, 0.0007], ["Si", 0.8359, 0.1671, 0.9998], ["C", 0.1668, 0.6693, 0.0136], ["C", 0.3324, 0.0009, 0.0138], ["C", 0.1674, 0.1699, 0.0136], ["C", 0.3319, 0.5022, 0.0142], ["C", 0.498, 0.8362, 0.0134], ["C", 0.4987, 0.3346, 0.0141], ["C", 0.6656, 0.6687, 0.0139], ["C", 0.8317, 0.9982, 0.0136], ["C", 0.6692, 0.1704, 0.0137], ["C", 0.8321, 0.5017, 0.0137], ["C", 0.9987, 0.8353, 0.0143], ["C", 0.9995, 0.3368, 0.0142], ["Si", 0.167, 0.6672, 0.0553], ["Si", 0.3331, 1.0, 0.0553], ["Si", 0.167, 0.1674, 0.0553], ["Si", 0.3329, 0.5003, 0.0556], ["Si", 0.4996, 0.8339, 0.0552], ["Si", 0.4996, 0.3333, 0.0555], ["Si", 0.6667, 0.6674, 0.0554], ["Si", 0.8329, 0.9992, 0.0552], ["Si", 0.6673, 0.1675, 0.0553], ["Si", 0.833, 0.4999, 0.0555], ["Si", 0.9997, 0.8338, 0.0556], ["Si", 0.9998, 0.334, 0.0555], ["C", 0.1667, 0.5, 0.0693], ["C", 0.3333, 0.8333, 0.0693], ["C", 0.1667, 1.0, 0.0693], ["C", 0.3333, 0.3333, 0.0693], ["C", 0.5, 0.6667, 0.0693], ["C", 0.5, 0.1667, 0.0693], ["C", 0.6667, 0.5, 0.0693], ["C", 0.8333, 0.8333, 0.0693], ["C", 0.6667, 1.0, 0.0693], ["C", 0.8333, 0.3333, 0.0693], ["C", 0.0, 0.6667, 0.0693], ["C", 0.0, 0.1667, 0.0693], ["Si", 0.1667, 0.5, 0.1111], ["Si", 0.3333, 0.8333, 0.1111], ["Si", 0.1667, 1.0, 0.1111], ["Si", 0.3333, 0.3333, 0.1111], ["Si", 0.5, 0.6667, 0.1111], ["Si", 0.5, 0.1667, 0.1111], ["Si", 0.6667, 0.5, 0.1111], ["Si", 0.8333, 0.8333, 0.1111], ["Si", 0.6667, 1.0, 0.1111], ["Si", 0.8333, 0.3333, 0.1111], ["Si", 0.0, 0.6667, 0.1111], ["Si", 0.0, 0.1667, 0.1111], ["C", 0.1667, 0.6667, 0.1251], ["C", 0.3333, 0.0, 0.1251], ["C", 0.1667, 0.1667, 0.1251], ["C", 0.3333, 0.5, 0.1251], ["C", 0.5, 0.8333, 0.1251], ["C", 0.5, 0.3333, 0.1251], ["C", 0.6667, 0.6667, 0.1251], ["C", 0.8333, 0.0, 0.1251], ["C", 0.6667, 0.1667, 0.1251], ["C", 0.8333, 0.5, 0.1251], ["C", 0.0, 0.8333, 0.1251], ["C", 0.0, 0.3333, 0.1251], ["Si", 0.1667, 0.6667, 0.1667], ["Si", 0.3333, 0.0, 0.1667], ["Si", 0.1667, 0.1667, 0.1667], ["Si", 0.3333, 0.5, 0.1667], ["Si", 0.5, 0.8333, 0.1667], ["Si", 0.5, 0.3333, 0.1667], ["Si", 0.6667, 0.6667, 0.1667], ["Si", 0.8333, 0.0, 0.1667], ["Si", 0.6667, 0.1667, 0.1667], ["Si", 0.8333, 0.5, 0.1667], ["Si", 0.0, 0.8333, 0.1667], ["Si", 0.0, 0.3333, 0.1667], ["C", 1.0, 0.5, 0.1805], ["C", 0.1667, 0.8333, 0.1805], ["C", 0.0, 0.0, 0.1805], ["C", 0.1667, 0.3333, 0.1805], ["C", 0.3333, 0.6667, 0.1805], ["C", 0.3333, 0.1667, 0.1805], ["C", 0.5, 0.5, 0.1805], ["C", 0.6667, 0.8333, 0.1805], ["C", 0.5, 1.0, 0.1805], ["C", 0.6667, 0.3333, 0.1805], ["C", 0.8333, 0.6667, 0.1805], ["C", 0.8333, 0.1667, 0.1805], ["Si", 1.0, 0.5, 0.2223], ["Si", 0.1667, 0.8333, 0.2223], ["Si", 0.0, 0.0, 0.2223], ["Si", 0.1667, 0.3333, 0.2223], ["Si", 0.3333, 0.6667, 0.2223], ["Si", 0.3333, 0.1667, 0.2223], ["Si", 0.5, 0.5, 0.2223], ["Si", 0.6667, 0.8333, 0.2223], ["Si", 0.5, 1.0, 0.2223], ["Si", 0.6667, 0.3333, 0.2223], ["Si", 0.8333, 0.6667, 0.2223], ["Si", 0.8333, 0.1667, 0.2223], ["C", 0.1667, 0.6667, 0.2362], ["C", 0.3333, 0.0, 0.2362], ["C", 0.1667, 0.1667, 0.2362], ["C", 0.3333, 0.5, 0.2362], ["C", 0.5, 0.8333, 0.2362], ["C", 0.5, 0.3333, 0.2362], ["C", 0.6667, 0.6667, 0.2362], ["C", 0.8333, 0.0, 0.2362], ["C", 0.6667, 0.1667, 0.2362], ["C", 0.8333, 0.5, 0.2362], ["C", 0.0, 0.8333, 0.2362], ["C", 0.0, 0.3333, 0.2362], ["H", 0.1667, 0.6667, 0.2598], ["H", 0.3333, 0.0, 0.2598], ["H", 0.1667, 0.1667, 0.2598], ["H", 0.3333, 0.5, 0.2598], ["H", 0.5, 0.8333, 0.2598], ["H", 0.5, 0.3333, 0.2598], ["H", 0.6667, 0.6667, 0.2598], ["H", 0.8333, 0.0, 0.2598], ["H", 0.6667, 0.1667, 0.2598], ["H", 0.8333, 0.5, 0.2598], ["H", 0.0, 0.8333, 0.2598], ["H", 0.0, 0.3333, 0.2598], ["Ti", 0.8044, 0.3953, 0.7837], ["O", 0.8171, 0.6526, 0.6418], ["O", 0.9002, 0.8579, 0.8235], ["O", 0.1765, 0.8372, 0.641], ["O", 0.001, 0.3238, 0.9177], ["Sn", 0.1025, 0.671, 0.7957], ["Ti", 0.84, 0.2123, 0.8925], ["O", 0.0064, 0.5213, 0.9638], ["O", 0.4697, 0.8309, 0.9097], ["O", 0.2587, 0.9433, 0.8611], ["O", 0.3123, 0.5213, 0.9105], ["O", 0.9508, 0.2101, 0.6927], ["Ti", 0.182, 0.0278, 0.936], ["O", 0.9894, 0.4761, 0.8131], ["O", 0.2638, 0.3162, 0.699], ["O", 0.0439, 0.2546, 0.801], ["Ti", 0.2448, 0.1464, 0.7183], ["O", 0.3131, 0.486, 0.8164], ["O", 0.0988, 0.3513, 0.8597], ["O", 0.3079, 0.7305, 0.7991], ["O", 0.9076, 0.4003, 0.7533], ["O", 0.2772, 0.1856, 0.7592], ["O", 0.6717, 0.3348, 0.6395], ["O", 0.155, 0.3404, 0.964], ["O", 0.5584, 0.2067, 0.8594], ["Ti", 0.0179, 0.3611, 0.6688], ["O", 0.3366, 0.6844, 0.641], ["O", 0.5475, 0.3414, 0.9119], ["O", 0.1803, 0.1269, 0.8177], ["O", 0.8657, 0.4012, 0.6896], ["O", 0.1477, 0.3527, 0.642], ["Sn", 0.1545, 0.5023, 0.938], ["Ti", 0.4874, 0.4855, 0.8289], ["Ti", 0.7902, 0.4783, 0.6637], ["O", 0.2632, 0.428, 0.7559], ["Ti", 0.7808, 0.6699, 0.8166], ["O", 0.0516, 0.0389, 0.7019], ["Ti", 0.6194, 0.1052, 0.8334], ["O", 0.3492, 0.0229, 0.9174], ["O", 0.3507, 0.8617, 0.6949], ["Sn", 0.7009, 0.4024, 0.8797], ["O", 0.4942, 0.998, 0.6404], ["Sn", 0.992, 0.5404, 0.7211], ["O", 0.2688, 0.6764, 0.8603], ["O", 0.3384, 0.159, 0.9636], ["Sn", 0.6516, 0.5174, 0.9387], ["O", 0.8334, 0.6641, 0.9641], ["O", 0.1436, 0.5091, 0.7001], ["Sn", 0.6488, 0.6717, 0.6698], ["Sn", 0.8911, 0.0273, 0.6709], ["Sn", 0.303, 0.8373, 0.8913], ["O", 0.5156, 0.0337, 0.9642], ["Ti", 0.2886, 0.4627, 0.8719], ["O", 0.047, 0.8563, 0.9147], ["Ti", 0.3177, 0.5348, 0.7206], ["O", 0.4518, 0.1055, 0.8114], ["O", 0.8581, 0.0608, 0.9086], ["O", 0.7965, 0.8384, 0.6948], ["O", 0.1506, 0.1527, 0.918], ["Sn", 0.3403, 0.1417, 0.8451], ["O", 0.347, 0.2185, 0.6424], ["Ti", 0.4187, 0.3482, 0.6752], ["O", 0.6821, 0.8408, 0.6422], ["Ti", 0.4494, 0.1883, 0.7755], ["O", 0.6509, 0.3385, 0.9636], ["Ti", 0.9793, 0.863, 0.7219], ["O", 0.8534, 0.1689, 0.6417], ["O", 0.3313, 0.658, 0.963], ["O", 0.1428, 0.6687, 0.9156], ["O", 0.799, 0.1362, 0.8526], ["O", 0.6279, 0.3412, 0.7685], ["Ti", 0.2381, 0.3283, 0.7895], ["O", 0.1811, 0.9379, 0.7264], ["O", 0.6156, 0.6562, 0.9153], ["O", 0.1444, 0.8359, 0.9641], ["O", 0.8544, 0.1587, 0.9649], ["O", 0.0177, 0.0154, 0.9638], ["O", 0.1424, 0.871, 0.7992], ["O", 0.4253, 0.3347, 0.8031], ["O", 0.5032, 0.5103, 0.6409], ["O", 0.8254, 0.5569, 0.9124], ["Ti", 0.045, 0.9635, 0.7972], ["O", 0.0024, 0.996, 0.6405], ["Ti", 0.9606, 0.3027, 0.8307], ["O", 0.9302, 0.6774, 0.7076], ["O", 0.7557, 0.2301, 0.8061], ["Ti", 0.9979, 0.6978, 0.9339], ["O", 0.5321, 0.9112, 0.8364], ["O", 0.4959, 0.5087, 0.9649], ["O", 0.1269, 0.686, 0.7515], ["O", 0.6382, 0.8227, 0.9634], ["O", 0.6125, 0.6455, 0.8049], ["Sn", 0.3192, 0.8562, 0.7374], ["Ti", 0.5071, 0.7159, 0.9328], ["O", 0.6424, 0.4811, 0.6841], ["O", 0.977, 0.4902, 0.6407], ["O", 0.4492, 0.0428, 0.7548], ["Ti", 0.4, 0.7179, 0.8313], ["O", 0.6757, 0.1839, 0.9116], ["O", 0.8721, 0.6037, 0.7911], ["O", 0.4669, 0.57, 0.6946], ["O", 0.4131, 0.2038, 0.699], ["O", 0.8698, 0.3835, 0.8703], ["O", 0.369, 0.3373, 0.8615], ["Ti", 0.9841, 0.1507, 0.9371], ["O", 0.3839, 0.707, 0.7364], ["Ti", 0.3375, 0.844, 0.6572], ["Ti", 0.5261, 0.1605, 0.9354], ["O", 0.6854, 0.5225, 0.8457], ["O", 0.9536, 0.9044, 0.7598], ["O", 0.4689, 0.6124, 0.8573]]}, "structure_after_r2scan": {"lattice_angstrom": [[9.228, 5.328, 0.0], [-9.228, 5.328, 0.0], [0.0, 0.0, 45.308]], "sites_fractional": [["Si", 0.9978, 0.4974, 0.6046], ["Si", 0.1687, 0.833, 0.6058], ["Si", 0.0019, 0.9995, 0.6048], ["Si", 0.163, 0.3331, 0.6052], ["Si", 0.3347, 0.666, 0.6043], ["Si", 0.3354, 0.1715, 0.6056], ["Si", 0.4997, 0.4971, 0.604], ["Si", 0.6701, 0.8325, 0.6063], ["Si", 0.5016, 0.0, 0.604], ["Si", 0.667, 0.331, 0.6029], ["Si", 0.8315, 0.6621, 0.6055], ["Si", 0.8351, 0.1672, 0.6038], ["C", 0.1663, 0.6652, 0.5914], ["C", 0.3337, 0.002, 0.5916], ["C", 0.1672, 0.1676, 0.5915], ["C", 0.3328, 0.4981, 0.5915], ["C", 0.5035, 0.8328, 0.5912], ["C", 0.5012, 0.3329, 0.5902], ["C", 0.667, 0.666, 0.5916], ["C", 0.8339, 0.9985, 0.5915], ["C", 0.6674, 0.1649, 0.5904], ["C", 0.8335, 0.4996, 0.5904], ["C", 0.9998, 0.8304, 0.5922], ["C", 0.9997, 0.3336, 0.59], ["Si", 0.1662, 0.6662, 0.5496], ["Si", 0.333, 0.0005, 0.5497], ["Si", 0.1668, 0.167, 0.5496], ["Si", 0.3328, 0.4994, 0.5495], ["Si", 0.5012, 0.8332, 0.5495], ["Si", 0.4999, 0.333, 0.549], ["Si", 0.6668, 0.6668, 0.5496], ["Si", 0.833, 0.9993, 0.5495], ["Si", 0.6666, 0.1661, 0.549], ["Si", 0.8336, 0.5003, 0.5491], ["Si", 0.0, 0.8323, 0.5498], ["Si", 0.0001, 0.3336, 0.549], ["C", 0.1667, 0.5, 0.5355], ["C", 0.3333, 0.8333, 0.5355], ["C", 0.1667, 1.0, 0.5355], ["C", 0.3333, 0.3333, 0.5355], ["C", 0.5, 0.6667, 0.5355], ["C", 0.5, 0.1667, 0.5355], ["C", 0.6667, 0.5, 0.5355], ["C", 0.8333, 0.8333, 0.5355], ["C", 0.6667, 1.0, 0.5355], ["C", 0.8333, 0.3333, 0.5355], ["C", 0.0, 0.6667, 0.5355], ["C", 0.0, 0.1667, 0.5355], ["Si", 0.1667, 0.5, 0.4937], ["Si", 0.3333, 0.8333, 0.4937], ["Si", 0.1667, 1.0, 0.4937], ["Si", 0.3333, 0.3333, 0.4937], ["Si", 0.5, 0.6667, 0.4937], ["Si", 0.5, 0.1667, 0.4937], ["Si", 0.6667, 0.5, 0.4937], ["Si", 0.8333, 0.8333, 0.4937], ["Si", 0.6667, 1.0, 0.4937], ["Si", 0.8333, 0.3333, 0.4937], ["Si", 0.0, 0.6667, 0.4937], ["Si", 0.0, 0.1667, 0.4937], ["C", 0.1667, 0.6667, 0.4798], ["C", 0.3333, 0.0, 0.4798], ["C", 0.1667, 0.1667, 0.4798], ["C", 0.3333, 0.5, 0.4798], ["C", 0.5, 0.8333, 0.4798], ["C", 0.5, 0.3333, 0.4798], ["C", 0.6667, 0.6667, 0.4798], ["C", 0.8333, 0.0, 0.4798], ["C", 0.6667, 0.1667, 0.4798], ["C", 0.8333, 0.5, 0.4798], ["C", 0.0, 0.8333, 0.4798], ["C", 0.0, 0.3333, 0.4798], ["Si", 0.1667, 0.6667, 0.4381], ["Si", 0.3333, 0.0, 0.4381], ["Si", 0.1667, 0.1667, 0.4381], ["Si", 0.3333, 0.5, 0.4381], ["Si", 0.5, 0.8333, 0.4381], ["Si", 0.5, 0.3333, 0.4381], ["Si", 0.6667, 0.6667, 0.4381], ["Si", 0.8333, 0.0, 0.4381], ["Si", 0.6667, 0.1667, 0.4381], ["Si", 0.8333, 0.5, 0.4381], ["Si", 0.0, 0.8333, 0.4381], ["Si", 0.0, 0.3333, 0.4381], ["C", 1.0, 0.5, 0.4244], ["C", 0.1667, 0.8333, 0.4244], ["C", 0.0, 0.0, 0.4244], ["C", 0.1667, 0.3333, 0.4244], ["C", 0.3333, 0.6667, 0.4244], ["C", 0.3333, 0.1667, 0.4244], ["C", 0.5, 0.5, 0.4244], ["C", 0.6667, 0.8333, 0.4244], ["C", 0.5, 1.0, 0.4244], ["C", 0.6667, 0.3333, 0.4244], ["C", 0.8333, 0.6667, 0.4244], ["C", 0.8333, 0.1667, 0.4244], ["Si", 1.0, 0.5, 0.3826], ["Si", 0.1667, 0.8333, 0.3826], ["Si", 0.0, 0.0, 0.3826], ["Si", 0.1667, 0.3333, 0.3826], ["Si", 0.3333, 0.6667, 0.3826], ["Si", 0.3333, 0.1667, 0.3826], ["Si", 0.5, 0.5, 0.3826], ["Si", 0.6667, 0.8333, 0.3826], ["Si", 0.5, 1.0, 0.3826], ["Si", 0.6667, 0.3333, 0.3826], ["Si", 0.8333, 0.6667, 0.3826], ["Si", 0.8333, 0.1667, 0.3826], ["C", 0.1667, 0.6667, 0.3686], ["C", 0.3333, 0.0, 0.3686], ["C", 0.1667, 0.1667, 0.3686], ["C", 0.3333, 0.5, 0.3686], ["C", 0.5, 0.8333, 0.3686], ["C", 0.5, 0.3333, 0.3686], ["C", 0.6667, 0.6667, 0.3686], ["C", 0.8333, 0.0, 0.3686], ["C", 0.6667, 0.1667, 0.3686], ["C", 0.8333, 0.5, 0.3686], ["C", 0.0, 0.8333, 0.3686], ["C", 0.0, 0.3333, 0.3686], ["H", 0.1667, 0.6667, 0.345], ["H", 0.3333, 0.0, 0.345], ["H", 0.1667, 0.1667, 0.345], ["H", 0.3333, 0.5, 0.345], ["H", 0.5, 0.8333, 0.345], ["H", 0.5, 0.3333, 0.345], ["H", 0.6667, 0.6667, 0.345], ["H", 0.8333, 0.0, 0.345], ["H", 0.6667, 0.1667, 0.345], ["H", 0.8333, 0.5, 0.345], ["H", 0.0, 0.8333, 0.345], ["H", 0.0, 0.3333, 0.345], ["Si", 0.999, 0.5017, 0.0002], ["Si", 0.1641, 0.8335, 0.9998], ["Si", 0.0026, 0.0021, 0.9999], ["Si", 0.1649, 0.3347, 0.0006], ["Si", 0.3328, 0.6664, 1.0], ["Si", 0.3341, 0.1663, 0.9996], ["Si", 0.498, 0.5002, 0.0006], ["Si", 0.6623, 0.8313, 0.9988], ["Si", 0.5015, 0.0028, 0.0005], ["Si", 0.6646, 0.3333, 0.0004], ["Si", 0.8323, 0.6676, 0.0007], ["Si", 0.8352, 0.1662, 0.0006], ["C", 0.1668, 0.6679, 0.0135], ["C", 0.3324, 0.9993, 0.0136], ["C", 0.1681, 0.1685, 0.0135], ["C", 0.3323, 0.5004, 0.0141], ["C", 0.4984, 0.8341, 0.0134], ["C", 0.4985, 0.3332, 0.0139], ["C", 0.6658, 0.6671, 0.0138], ["C", 0.8325, 0.9971, 0.0131], ["C", 0.6688, 0.1687, 0.0138], ["C", 0.8321, 0.5002, 0.0136], ["C", 0.9987, 0.8343, 0.0139], ["C", 0.9992, 0.3352, 0.0143], ["Si", 0.167, 0.6671, 0.0554], ["Si", 0.3329, 0.9995, 0.0554], ["Si", 0.1672, 0.1671, 0.0554], ["Si", 0.333, 0.4999, 0.0556], ["Si", 0.4995, 0.8333, 0.0553], ["Si", 0.4994, 0.333, 0.0555], ["Si", 0.6667, 0.667, 0.0554], ["Si", 0.833, 0.9987, 0.0552], ["Si", 0.6673, 0.1673, 0.0556], ["Si", 0.8329, 0.4996, 0.0555], ["Si", 0.9995, 0.8336, 0.0556], ["Si", 0.9997, 0.3339, 0.0557], ["C", 0.1667, 0.5, 0.0693], ["C", 0.3333, 0.8333, 0.0693], ["C", 0.1667, 1.0, 0.0693], ["C", 0.3333, 0.3333, 0.0693], ["C", 0.5, 0.6667, 0.0693], ["C", 0.5, 0.1667, 0.0693], ["C", 0.6667, 0.5, 0.0693], ["C", 0.8333, 0.8333, 0.0693], ["C", 0.6667, 1.0, 0.0693], ["C", 0.8333, 0.3333, 0.0693], ["C", 0.0, 0.6667, 0.0693], ["C", 0.0, 0.1667, 0.0693], ["Si", 0.1667, 0.5, 0.1111], ["Si", 0.3333, 0.8333, 0.1111], ["Si", 0.1667, 1.0, 0.1111], ["Si", 0.3333, 0.3333, 0.1111], ["Si", 0.5, 0.6667, 0.1111], ["Si", 0.5, 0.1667, 0.1111], ["Si", 0.6667, 0.5, 0.1111], ["Si", 0.8333, 0.8333, 0.1111], ["Si", 0.6667, 1.0, 0.1111], ["Si", 0.8333, 0.3333, 0.1111], ["Si", 0.0, 0.6667, 0.1111], ["Si", 0.0, 0.1667, 0.1111], ["C", 0.1667, 0.6667, 0.1251], ["C", 0.3333, 0.0, 0.1251], ["C", 0.1667, 0.1667, 0.1251], ["C", 0.3333, 0.5, 0.1251], ["C", 0.5, 0.8333, 0.1251], ["C", 0.5, 0.3333, 0.1251], ["C", 0.6667, 0.6667, 0.1251], ["C", 0.8333, 0.0, 0.1251], ["C", 0.6667, 0.1667, 0.1251], ["C", 0.8333, 0.5, 0.1251], ["C", 0.0, 0.8333, 0.1251], ["C", 0.0, 0.3333, 0.1251], ["Si", 0.1667, 0.6667, 0.1667], ["Si", 0.3333, 0.0, 0.1667], ["Si", 0.1667, 0.1667, 0.1667], ["Si", 0.3333, 0.5, 0.1667], ["Si", 0.5, 0.8333, 0.1667], ["Si", 0.5, 0.3333, 0.1667], ["Si", 0.6667, 0.6667, 0.1667], ["Si", 0.8333, 0.0, 0.1667], ["Si", 0.6667, 0.1667, 0.1667], ["Si", 0.8333, 0.5, 0.1667], ["Si", 0.0, 0.8333, 0.1667], ["Si", 0.0, 0.3333, 0.1667], ["C", 1.0, 0.5, 0.1805], ["C", 0.1667, 0.8333, 0.1805], ["C", 0.0, 0.0, 0.1805], ["C", 0.1667, 0.3333, 0.1805], ["C", 0.3333, 0.6667, 0.1805], ["C", 0.3333, 0.1667, 0.1805], ["C", 0.5, 0.5, 0.1805], ["C", 0.6667, 0.8333, 0.1805], ["C", 0.5, 1.0, 0.1805], ["C", 0.6667, 0.3333, 0.1805], ["C", 0.8333, 0.6667, 0.1805], ["C", 0.8333, 0.1667, 0.1805], ["Si", 1.0, 0.5, 0.2223], ["Si", 0.1667, 0.8333, 0.2223], ["Si", 0.0, 0.0, 0.2223], ["Si", 0.1667, 0.3333, 0.2223], ["Si", 0.3333, 0.6667, 0.2223], ["Si", 0.3333, 0.1667, 0.2223], ["Si", 0.5, 0.5, 0.2223], ["Si", 0.6667, 0.8333, 0.2223], ["Si", 0.5, 1.0, 0.2223], ["Si", 0.6667, 0.3333, 0.2223], ["Si", 0.8333, 0.6667, 0.2223], ["Si", 0.8333, 0.1667, 0.2223], ["C", 0.1667, 0.6667, 0.2362], ["C", 0.3333, 0.0, 0.2362], ["C", 0.1667, 0.1667, 0.2362], ["C", 0.3333, 0.5, 0.2362], ["C", 0.5, 0.8333, 0.2362], ["C", 0.5, 0.3333, 0.2362], ["C", 0.6667, 0.6667, 0.2362], ["C", 0.8333, 0.0, 0.2362], ["C", 0.6667, 0.1667, 0.2362], ["C", 0.8333, 0.5, 0.2362], ["C", 0.0, 0.8333, 0.2362], ["C", 0.0, 0.3333, 0.2362], ["H", 0.1667, 0.6667, 0.2598], ["H", 0.3333, 0.0, 0.2598], ["H", 0.1667, 0.1667, 0.2598], ["H", 0.3333, 0.5, 0.2598], ["H", 0.5, 0.8333, 0.2598], ["H", 0.5, 0.3333, 0.2598], ["H", 0.6667, 0.6667, 0.2598], ["H", 0.8333, 0.0, 0.2598], ["H", 0.6667, 0.1667, 0.2598], ["H", 0.8333, 0.5, 0.2598], ["H", 0.0, 0.8333, 0.2598], ["H", 0.0, 0.3333, 0.2598], ["Ti", 0.7997, 0.3234, 0.7836], ["O", 0.8151, 0.64, 0.6423], ["O", 0.8694, 0.782, 0.8221], ["O", 0.1863, 0.8322, 0.642], ["O", 0.0074, 0.3207, 0.9171], ["Sn", 0.1027, 0.5959, 0.7961], ["Ti", 0.8448, 0.2045, 0.8926], ["O", 0.0055, 0.5159, 0.9637], ["O", 0.4642, 0.8144, 0.9101], ["O", 0.2425, 0.926, 0.8644], ["O", 0.3063, 0.4946, 0.9124], ["O", 0.9401, 0.1628, 0.6909], ["Ti", 0.186, 0.0323, 0.9345], ["O", 0.9951, 0.3983, 0.8112], ["O", 0.2665, 0.2652, 0.6977], ["O", 0.0198, 0.1537, 0.7994], ["Ti", 0.2596, 0.0994, 0.7151], ["O", 0.2827, 0.3877, 0.8084], ["O", 0.0913, 0.2845, 0.8612], ["O", 0.305, 0.6548, 0.8038], ["O", 0.9084, 0.3424, 0.7529], ["O", 0.298, 0.133, 0.7559], ["O", 0.6729, 0.3291, 0.639], ["O", 0.1514, 0.3352, 0.9644], ["O", 0.5625, 0.1691, 0.8582], ["Ti", 0.9885, 0.3096, 0.6645], ["O", 0.3423, 0.6805, 0.6404], ["O", 0.5393, 0.3296, 0.9126], ["O", 0.1759, 0.0499, 0.812], ["O", 0.8525, 0.3573, 0.6884], ["O", 0.1435, 0.337, 0.6412], ["Sn", 0.1569, 0.5004, 0.9385], ["Ti", 0.4457, 0.4215, 0.8282], ["Ti", 0.7987, 0.4634, 0.6642], ["O", 0.2239, 0.3329, 0.7515], ["Ti", 0.7529, 0.5909, 0.8171], ["O", 0.0548, 0.9878, 0.7023], ["Ti", 0.6202, 0.055, 0.8354], ["O", 0.3487, 0.0186, 0.9183], ["O", 0.3926, 0.8264, 0.6952], ["Sn", 0.692, 0.3679, 0.8821], ["O", 0.4977, 0.99, 0.6401], ["Sn", 0.9849, 0.4823, 0.7209], ["O", 0.2484, 0.6751, 0.8628], ["O", 0.3386, 0.1565, 0.9632], ["Sn", 0.6522, 0.5102, 0.9384], ["O", 0.8324, 0.6607, 0.9639], ["O", 0.1347, 0.4577, 0.6995], ["Sn", 0.6388, 0.6417, 0.6696], ["Sn", 0.8948, 0.9778, 0.6744], ["Sn", 0.2997, 0.8302, 0.8938], ["O", 0.5156, 0.0269, 0.9646], ["Ti", 0.2514, 0.3449, 0.8839], ["O", 0.0461, 0.8581, 0.9157], ["Ti", 0.2951, 0.4626, 0.7191], ["O", 0.4523, 0.0308, 0.8115], ["O", 0.8634, 0.0549, 0.9109], ["O", 0.794, 0.7899, 0.6963], ["O", 0.1729, 0.1739, 0.9145], ["Sn", 0.3483, 0.0987, 0.8409], ["O", 0.3471, 0.1997, 0.6413], ["Ti", 0.4276, 0.3182, 0.6738], ["O", 0.6884, 0.8277, 0.6439], ["Ti", 0.4506, 0.118, 0.7754], ["O", 0.6497, 0.3327, 0.9638], ["Ti", 0.9919, 0.8095, 0.7208], ["O", 0.8461, 0.1731, 0.6398], ["O", 0.3315, 0.6537, 0.9632], ["O", 0.1398, 0.6641, 0.9172], ["O", 0.802, 0.1031, 0.8552], ["O", 0.6259, 0.2692, 0.7672], ["Ti", 0.2163, 0.235, 0.7847], ["O", 0.1927, 0.8829, 0.7211], ["O", 0.6144, 0.6467, 0.9146], ["O", 0.1444, 0.8341, 0.9639], ["O", 0.8505, 0.1585, 0.9651], ["O", 0.0257, 0.021, 0.9631], ["O", 0.1203, 0.7796, 0.8063], ["O", 0.425, 0.2567, 0.8067], ["O", 0.5015, 0.4913, 0.6403], ["O", 0.8243, 0.5429, 0.9131], ["Ti", 0.0297, 0.8762, 0.7989], ["O", 0.0109, 0.9984, 0.6404], ["Ti", 0.9612, 0.2263, 0.828], ["O", 0.9353, 0.6262, 0.7046], ["O", 0.7567, 0.1583, 0.8054], ["Ti", 0.9954, 0.6952, 0.9348], ["O", 0.5367, 0.8652, 0.8429], ["O", 0.4983, 0.5065, 0.9645], ["O", 0.1158, 0.6351, 0.7521], ["O", 0.6389, 0.8172, 0.9632], ["O", 0.5853, 0.5638, 0.8034], ["Sn", 0.3172, 0.7902, 0.7351], ["Ti", 0.5067, 0.7032, 0.9337], ["O", 0.6433, 0.4578, 0.6842], ["O", 0.9766, 0.481, 0.641], ["O", 0.4436, 0.9689, 0.7556], ["Ti", 0.3813, 0.6785, 0.8404], ["O", 0.6787, 0.1825, 0.9123], ["O", 0.8529, 0.518, 0.7952], ["O", 0.4527, 0.5232, 0.6933], ["O", 0.4243, 0.1628, 0.6955], ["O", 0.8663, 0.364, 0.8706], ["O", 0.3511, 0.2698, 0.8619], ["Ti", 0.9816, 0.1522, 0.9398], ["O", 0.3588, 0.6285, 0.7387], ["Ti", 0.3483, 0.8366, 0.6582], ["Ti", 0.5266, 0.155, 0.9373], ["O", 0.659, 0.4753, 0.8492], ["O", 0.9687, 0.8352, 0.7596], ["O", 0.3952, 0.5201, 0.8567]]}, "definitions": "The barrier for holes is the channel's valence edge less the insulator's, and that for electrons is the insulator's conduction edge less the channel's. By our own rule, the glass's valence edge passes over one filled level for every 20 anions, which in oxides usually puts it 0.2 to 0.7 eV under the highest, and with nitrogen can put it further. Its conduction edge passes over up to as many empty levels that are spread over fewer than ten atoms.", "run_times": ["r²SCAN and HSE06 on the channel's crystal (8 atoms): 8 s on 16 vCPUs (Intel Xeon).", "melt, quench and vibrations of the glass with PET-MAD, 6 runs (108 atoms): 1,646 to 2,138 s each on 4 vCPUs (AMD EPYC).", "r²SCAN relaxation of the glass in the DFT code, 6 runs (108 atoms): 131 to 361 s each on 16 vCPUs (AMD EPYC).", "levels of the glass in the DFT code, once with HSE06 and twice with dielectric-dependent PBE0, 6 runs (108 atoms): 408 to 1,243 s each on 16 vCPUs (AMD EPYC, Intel Xeon).", "melt and quench of the insulator on the channel with PET-MAD, 10 runs (279 atoms): 674 to 2,128 s each on 16 vCPUs (AMD EPYC, Intel Xeon).", "r²SCAN relaxation of the stack in the DFT code, 10 runs (375 atoms): 202 to 1,259 s each on 16 vCPUs (AMD EPYC, Intel Xeon)."]}